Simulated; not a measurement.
{"formula": "AgAuZn", "space_group": "P-6m2", "property": "electric field gradients and quadrupole couplings", "method": {"name": "r²SCAN", "program": "dft", "known_error": "These runs use's own PAW data, which differ from the ground state's."}, "notes": ["The gradients are for atoms at rest. Vzz is the tensor's principal value of largest size. A coupling is the size of eQVzz/h, for the isotope's tabulated quadrupole moment Q (Stone, IAEA, INDC(NDS)-0833, 2021).", "Spin–orbit coupling is left out, which can move the gradients at and beside Au. In our tests it moved some heavy elements' by next to nothing, and Bi's in Bi₂Se₃ by over half."], "caution": "Some of these results are doubtful; see the notes after them.", "values": {"sites": {"Ag": {"Vzz_1e21_V_per_m2": -2.46, "asymmetry": 0.0}, "Au": {"Vzz_1e21_V_per_m2": -3.99, "asymmetry": 0.0, "Vzz_axis": "along c", "isotope": "197Au", "quadrupole_coupling_size_MHz": 52.8, "highest_NQR_line_MHz": 26.4}, "Zn": {"Vzz_1e21_V_per_m2": 6.55, "asymmetry": 0.0, "isotope": "67Zn", "quadrupole_coupling_size_MHz": 19.3, "highest_NQR_line_MHz": 5.79}}}, "structure": {"cell": {"a": 4.453, "c": 2.888}, "sites": [["Ag", "1a", 0, 0, 0], ["Au", "1d", "1/3", "2/3", 0.5], ["Zn", "1f", "2/3", "1/3", 0.5]], "relaxed_in": "r²SCAN", "starting_structure": "a calculated one from the Alexandria database"}, "ground_state": {"method": "r²SCAN", "program": "dft", "energy_above_hull_meV_per_atom": 48, "magnetic_order": "none"}, "notes_on_the_results": {"notes": ["By Löwdin's projections in the DFT code, Au's d orbitals hold 9.78 electrons, and dxy + dx²−y² − (dxz + dyz)/2 − dz² is −0.02, with z along the axis of Vzz. These counts move charge from anions to cations, so they compare only between sites with like neighbours, and to about 0.03 electron. A positive imbalance makes Vzz more positive, but uneven p orbitals, which aren't counted, often outweigh it.", "The gradient at Au is less sure than the known error says. Those of linear gold(I) were 11 to 38% too small, and those of square-planar gold(III) up to 1.9 mm/s off, most of all where the measured one is near zero.", "At Ag and Zn, a coarser mesh of k-points may change the gradient by up to a quarter, or by 0.04 × 10²¹ V/m² where it is small.", "The remaining notes are on the crystal's structure and ground state.", "The crystal's relaxation began in space group P3m1 with 3 atoms in the primitive cell, and ended within 0.03 Å of the higher symmetry of space group P-6m2.", "The crystal lies 48 meV per atom above another structure of this formula, one built by analogy with a form of CeAuZn, in space group P6_3/mmc."]}, "run_times": {"this_property": ["r²SCAN single point with electric field gradients (3 atoms, 24,375 k-points): 2.0 min on 4 vCPUs (Intel Xeon).", "r²SCAN single point with electric field gradients on a coarser k-mesh as a check (3 atoms, 7,776 k-points): 35 s on 4 vCPUs (Intel Xeon).", "r²SCAN single point (3 atoms, 4,608 k-points): 44 s on 4 vCPUs (Intel Xeon).", "Together these used 13 vCPU-minutes."]}}